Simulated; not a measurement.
{"formula": "Ag2SnTe2Se", "space_group": "Cmc2_1", "property": "doping limits", "method": {"name": "r²SCAN+rVV10 supercells of the charged native defects, at one k-point, corrected for their size, and set against HSE06's band edges", "program": "VASP 6.6.1, with our DFT code for the band edges and the permittivity, and pydefect 0.10.1 for the correction", "known_error": "Where two crystals' limits differed by 0.75 eV or more, the one with the lower value had reached the higher measured carrier density in 26 of 26 p-type pairs, mostly against three oxides, and 36 of 47 n-type ones, and in wide gaps the limits can be too hopeful by 0.7 eV or more."}, "notes": ["A limit is the Fermi level at which the first of these native defects costs nothing, and says nothing of whether a dopant dissolves or is shallow.", "The remaining notes are on the crystal's structure and ground state.", "The ground state's two gaps alone don't show whether spin–orbit coupling has inverted the bands.", "r²SCAN+rVV10 puts Cu's and Ag's filled d levels too high, so such a compound's gap is typically 0.6 to 1.1 eV too narrow, and can close."], "caution": "Some of these results are doubtful; see the notes after them.", "structure": {"cell": {"a": 13.449, "b": 7.629, "c": 7.246}, "sites": [["Ag", "8b", 0.1559, 0.1683, 0], ["Sn", "4a", 0, 0.3402, 0.494], ["Te", "8b", 0.1681, 0.1746, 0.379], ["Se", "4a", 0, 0.3385, 0.8631]], "relaxed_in": "r²SCAN+rVV10", "starting_structure": "a calculated one from the Alexandria database"}, "values": {"host_band_gap_eV": 0.54, "p_type_limit_above_valence_band_eV": -0.17, "n_type_limit_below_conduction_band_eV": null, "growth_for_these_limits": "the only one that competing phases leave"}, "ground_state": {"method": "r²SCAN+rVV10", "program": "our DFT code", "energy_above_hull_meV_per_atom": 58, "magnetic_order": "none"}, "notes_on_the_results": {"notes": ["The limits are from vacancies of Ag, Sn, Te and Se; interstitial Ag, Sn, Te and Se; the antisites Se on Ag, Se on Sn, Te on Ag, Te on Sn, Ag on Se, Ag on Te, Sn on Ag, Ag on Sn, Sn on Se and Sn on Te. Net charges are in brackets, with any spin. With its electrons paired, each is taken at its usual charges, or, if it has none, at growing charges of both signs, up to one that is too great for it, and beyond 4 only as far as its ions' full charges lead. Unpaired electrons are tried where one of those states has a level for them. A listed state needn't be the defect's stable one anywhere in the gap, and at a high charge may include carriers that the host traps beside it. The supercell has 48 atoms, and its images lie 10.5 Å apart. There, at one mean-value k-point, away from Γ, VASP relaxed 62 defect structures with PBEsol, and then, with r²SCAN+rVV10, each defect's best at each charge that it held. A relaxation stops, often at its first step in the second functional, once it is predicted to gain under 4 meV more in the first or 8 meV in the second, and that gain is counted. One that runs out of steps may have up to 50 meV left. The size correction (after Kumagai and Oba) uses a static permittivity of 12.0 to 14.3 by axis, from our DFT code's perturbation theory with r²SCAN. That functional gives this crystal a direct gap of only 0.20 eV, so the permittivity is a rough one, from a coarse k-mesh that avoids the points of high symmetry.", "Aligned by the mean electrostatic potential, HSE06's valence-band top lies 0.27 eV below r²SCAN+rVV10's, and its conduction-band bottom 0.11 eV above r²SCAN+rVV10's, whose gap is 0.15 eV with the supercell's settings. These values leave out spin–orbit coupling, which narrows the ground state's gap by 0.09 eV. The chemical potentials are bounded by the crystal's competing phases, calculated in our DFT code with r²SCAN+rVV10 at 0 K. Any lower form of its own formula is ignored. These energies put the crystal 58 meV per atom above its competing phases of other formulas, so it is taken as level with them, which narrows the chemical potentials' range or fixes them. No growth is in equilibrium with so unstable a crystal. Its own atoms' chemical potentials are on average 0.06 eV higher than those that are used, and one element's may be many times that, which could shift a limit either way.", "p-type limit: −0.17 eV, counted from the valence-band top into the gap, and so inside the band. Only with the Fermi level there would interstitial Ag (+) cost nothing. By HSE06's edges that is too near the edge to tell whether p-type doping is hindered. This is with chemical potentials, counted from the elements at 0 K, of −0.12 eV for Ag, −0.71 eV for Sn, 0.00 eV for Te and −0.31 eV for Se, in equilibrium with elemental Te, solid Ag₂Te from the Materials Project, solid SnSe₂ from the Materials Project and solid AgSnTe₂ (structure by analogy).", "In that growth, with the Fermi level at the valence-band top, the formation energies, in the order in which the donors would pin it, are 0.17 eV for interstitial Ag (+), 0.75 eV for interstitial Sn (2+), 0.47 eV for Te on Ag (+), 1.45 eV for Sn on Ag (3+), 0.62 eV for Sn on Ag (+), 0.76 eV for Se on Ag (+), 1.00 eV for Ag on Te (+) and 1.67 eV for Ag on Se (+). Where a defect costs more at a greater charge, by these energies it never takes that charge with the Fermi level in the gap. Interstitial Ag (+) has 3 Ag at 2.73 to 2.78 Å and 3 Te at 2.74 to 2.85 Å.", "n-type limit: not settled, since the whole cell rearranged around one form of Ag on Se (3−) and Ag on Te (3−), which might pin first. The structures that did settle put it at −0.04 eV or more, counted from the conduction-band bottom into the gap. Only with the Fermi level at that value would the Ag vacancy (−) cost nothing. This is in the same growth.", "In that growth, with the Fermi level at the conduction-band bottom, the formation energies, in the order in which the acceptors would pin it, are 0.04 eV for the Ag vacancy (−), 0.88 eV for Ag on Sn (2−, spin 1/2), 1.07 eV for the Sn vacancy (2−), 1.07 eV for the Se vacancy (2−), 1.63 eV for Ag on Sn (3−), 1.72 eV for Ag on Se (3−), 1.75 eV for the Sn vacancy (3−, spin 1/2), 1.29 eV for the Te vacancy (2−), 1.32 eV for interstitial Te (2−), 1.52 eV for interstitial Se (2−), 0.81 eV for the Sn vacancy (−, spin 1/2), 1.90 eV for Sn on Se (2−), 0.98 eV for Ag on Sn (−, spin 1), 1.13 eV for Ag on Se (−), 1.27 eV for interstitial Se (−, spin 1/2) and 1.39 eV for the Se vacancy (−, spin 1/2). Where a defect costs more at a greater charge, by these energies it never takes that charge with the Fermi level in the gap. For Ag on Te (−) and Sn on Te (2−) there is only a rough estimate from PBEsol, by which each would pin the Fermi level later. Around the Ag vacancy (−), its nearest Se (at first 2.66 Å away) moves about 0.15 Å inwards, and its 3 nearest Te (at first 2.75 to 2.79 Å away) move about 0.3 Å inwards.", "The Se vacancy (2+), the Se vacancy (+), the Te vacancy (2+), the Te vacancy (+), interstitial Sn (4+), interstitial Sn (3+), Se on Ag (3+), Se on Ag (2+), Se on Sn (2+), Se on Sn (+), Te on Ag (3+), Te on Ag (2+), Te on Sn (2+), Te on Sn (+), Ag on Se (3+), Ag on Se (2+), Ag on Te (3+), Ag on Te (2+) and Sn on Ag (2+) are left out, since each doesn't hold that charge here, and takes electrons from the valence band or from distant atoms. The Sn vacancy (4−) is left out, since it doesn't hold that charge here, and gives electrons to the conduction band or to distant atoms. Whether a defect holds a charge was tested only in PBEsol or r²SCAN, so a state that is left out might be held with the Fermi level between r²SCAN's band edge and HSE06's. The p-type limit lies beyond r²SCAN's own band edge, so such a state could pin the Fermi level sooner. A hole or an electron in a wide orbital that is made of a band's own states is taken to move with that band's edge from r²SCAN to HSE06. The formation energies above include that change, which is 0.53 eV for Ag on Se (+), 0.53 eV for Sn on Ag (3+), 0.27 eV for the Se vacancy (−, spin 1/2), 0.23 eV for Ag on Sn (3−) and 0.27 eV for Ag on Sn (−, spin 1)."]}, "run_times": {"this_property": ["Our DFT code, r²SCAN single point, 2 runs (12 atoms): 32 s (36 k-points) and 43 s (5×5×5 k-mesh) on 4 vCPUs (Intel Xeon).", "Our DFT code, r²SCAN single point with band energies, 2 runs (12 atoms, 72 k-points): 37 s (bands at 11 k-points) and 3.5 min (bands at 76 k-points) on 4 vCPUs.", "Our DFT code, HSE06 single point with band energies, 2 runs (12 atoms, 48 k-points): 4.6 min (bands at 2 k-points) and 5.1 min (bands at 4 k-points) on 16 vCPUs (AMD EPYC).", "Our DFT code, HSE06 single point (12 atoms, 48 k-points): 3.4 min on 16 vCPUs (AMD EPYC).", "Our DFT code, r²SCAN single point with band energies (12 atoms, 64 k-points, bands at 4 k-points): 21 s on 4 vCPUs (AMD EPYC).", "Our DFT code, r²SCAN DFPT permittivity and Born charges with their ground state (12 atoms, 3×3×3 k-mesh): 3.4 min on 16 vCPUs (AMD EPYC).", "Our DFT code, r²SCAN DFPT Γ-point phonons with their ground state (12 atoms, 3×3×3 k-mesh): 40 min on 16 vCPUs (AMD EPYC).", "pydefect, finite-size charge corrections, 87 runs: 2 to 3 s each on 4 vCPUs (AMD EPYC), summing to 3.1 min.", "Its runs, timed or not, include those on the perfect crystal, and any on an element, but not those behind its hull of competing phases."]}}